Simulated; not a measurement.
{"formula": "V3B4", "space_group": "Immm", "property": "surface energy and work function", "of": {"face": "(1 1 2)", "termination": "B, with VB at 0.20 Å beneath it as cut"}, "method": {"name": "r²SCAN on a slab", "program": "dft", "known_error": "In our r²SCAN tests, work functions were 0.2 eV too low on average and up to 0.7 (37 faces of 16 crystals), and five elements' mean surface energies within 21% of measurement; compounds' are untested."}, "notes": ["The surface stress is rough: in our test on one face of a metal, it went from 0.8 to 1.9 N/m with the mesh and the thickness.", "The cut breaks 41.0 V–B (2.20 to 2.35 Å), 34.1 V–V (2.68 to 3.03 Å) and 6.8 B–B (1.75 Å) bonds per nm², for the two new faces together.", "The slab is bare and stoichiometric. A learned potential (PET-OMat) chose its cut and starting positions, from which r²SCAN relaxed it. A reconstruction may have been missed, and no other thickness was tried.", "The remaining notes are on the crystal's structure and ground state.", "A real form can lie above another if it is made at high pressure or temperature. DFT can also misrank two forms, as r²SCAN puts rutile above anatase, and hcp Co above bcc."], "structure": {"cell": {"a": 2.967, "b": 3.025, "c": 13.155}, "sites": [["V", "2a", 0, 0, 0], ["V", "4j", 0.5, 0, 0.1875], ["B", "4i", 0, 0, 0.4344], ["B", "4j", 0.5, 0, 0.3633]], "relaxed_in": "r²SCAN", "starting_structure": "a calculated one from the Materials Project", "slab": {"atoms": 42, "thickness_A": 12.1, "surface_cell": {"a": 4.24, "b": 6.91, "gamma": 90.3}}}, "values": {"surface_energy_J_per_m2": 3.05, "work_function_eV": 4.72, "tensile_surface_stress_averaged_over_directions_N_per_m": 3.6, "outer_atoms_move_out_from_slab_middle_A": {"B": -0.04}}, "ground_state": {"method": "r²SCAN", "program": "dft", "energy_above_hull_meV_per_atom": 6, "magnetic_order": "none"}, "notes_on_the_results": {"notes": ["The remaining notes are on the crystal's structure and ground state.", "The crystal lies 6 meV per atom above another structure of this formula, one from our own calculations in space group P-4m2."]}, "run_times": {"this_property": ["The learned potential PET-OMat, first guess at the structure, which DFT may not use (7 atoms): 7 s on 4 vCPUs (AMD EPYC).", "The learned potential PET-OMat, screening and relaxations of candidate slabs, 3 runs (at most 112 atoms): from 29 s (1 face) to 2.4 min (14 faces) on 16 vCPUs (AMD EPYC), summing to 3.8 min.", "r²SCAN relaxation in a fixed cell, 4 runs (cell with vacuum): from 12 s (14 atoms, 156 k-points, 4 steps) to 2.2 min (56 atoms, 39 k-points, 6 steps) on 16 vCPUs (AMD EPYC), summing to 5.7 min.", "r²SCAN single point, 7 runs: from 10 s (7 atoms, 3,344 k-points) to 91 s (28 atoms, 152 k-points, cell with vacuum) on 16 vCPUs, summing to 5.2 min.", "r²SCAN single point (7 atoms, 3,432 k-points): 49 s on 4 vCPUs (AMD EPYC).", "Together these used 4.0 vCPU-hours.", "These runs were for 4 cuts of its faces together."]}}